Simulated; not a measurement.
{"formula": "BaMnCr2O8", "space_group": "P-3m1", "property": "magnetic ordering temperature, exchange couplings and magnons", "method": {"name": "r²SCAN+U (U = 1.7 eV on Mn and 1 eV on Cr) fit to collinear orders' energies, with a classical Monte Carlo", "program": "The DFT code and UppASD 6.0.2", "known_error": "On oxides and fluorides with a U it was mostly too low, and came within a quarter of the measured ordering temperature for 7 of 9 in our first test but only 1 of 11 in a second, where it gave 0.1 to 2 times the measured one, and it was far too high for a ferromagnetic iodide."}, "notes": ["These values belong to the calculated collinear order, which may well not be the real one, and another order would have others.", "The couplings are from the energies of collinear orders, with the relaxed crystal held. 6 runs were made, in cells of up to 24 atoms. The k-meshes have 24 to 36 points.", "They are fitted to E = −Σ J e·e over pairs of unit vectors, so a positive J favours parallel spins. There are 3 couplings, out to 9.1 Å, which take in those of longer bonds. They have as many terms as there are energies, so nothing tests the fit.", "The model leaves out anisotropy, which can hold a collinear order against a small gain.", "The Curie–Weiss temperature is much rougher than an ordering temperature, and can have the wrong sign where couplings compete.", "A coupling's neighbours are the number of such pairs that an atom of its first site has, on average.", "With the same couplings, quantum spins S would have mean-field and Curie–Weiss temperatures (S + 1)/S times as large as these classical ones.", "With a U the couplings and magnons may still be too strong. Classical spins order too low, which can hide that in the temperature.", "The remaining notes are on the crystal's structure and ground state.", "In our tests on oxides of divalent Mn or Ni, the gap in r²SCAN with a U was mostly too narrow, by up to 1.8 eV.", "r²SCAN+U can choose the wrong magnetic order, or give one to a crystal that really has none."], "caution": "Some of these results are doubtful; see the notes after them.", "values": {"curie_temperature_K": null, "mean_field_temperature_K": null, "curie_weiss_temperature_K": 23, "model_keeps_the_order": false, "magnon_bandwidth_meV": null, "mean_spins_with_what_they_induce_μB": {"Mn": 5.0}, "chief_couplings": [{"pair": "Mn–Mn", "distance_Å": 5.49, "neighbours": 6, "J_meV": 1.0}, {"pair": "Mn–Mn", "distance_Å": 7.3, "neighbours": 2, "J_meV": -0.01}, {"pair": "Mn–Mn", "distance_Å": 9.13, "neighbours": 12, "J_meV": 0.0}]}, "structure": {"cell": {"a": 5.486, "c": 7.303}, "sites": [["Ba", "1a", 0, 0, 0], ["Mn", "1b", 0, 0, 0.5], ["Cr", "2d", "1/3", "2/3", 0.2436], ["O", "2d", "1/3", "2/3", 0.0208], ["O", "6i", 0.1688, 0.8312, 0.3141]], "relaxed_in": "r²SCAN+U (U = 1.7 eV on Mn and 1 eV on Cr)", "starting_structure": "a calculated one from the Alexandria database"}, "ground_state": {"method": "r²SCAN+U", "program": "dft", "energy_above_hull_meV_per_atom": 48, "magnetic_order": "ferromagnetic", "kind_of_order_is_decided_in_this_method": false}, "notes_on_the_results": {"notes": ["All of one atom's couplings add up to: Mn +5.92 meV.", "Cooled in UppASD, the model ends in another collinear order, 0.05 meV per spin below this order. That gain is 1.7% of the cooled state's energy. In that state the Mn–Mn pairs at 7.30 Å that are parallel in this order have a mean cosine of −1.00, and the Mn–Mn pairs at 9.13 Å that are parallel in this order have a mean cosine of −1.00.", "In a classical Monte Carlo (UppASD) the cooled state orders at 13 K, against 23 K in mean field. Since that state isn't the collinear order that was calculated, neither of its temperatures is given as a value. In one direction its order has next to no stiffness, since its layers or chains are hardly coupled or since couplings cancel, and a lone layer or chain of such spins never quite orders. So the Monte Carlo's figure is only an estimate: the temperature at which the order spreads across the finite sample that was simulated, or across one of its layers. Whether and where the real crystal orders would depend on its anisotropy and on quantum fluctuations, which are left out.", "The remaining notes are on the crystal's structure and ground state.", "The magnetic order is undecided, since the lowest states are too close to rank with confidence.", "The gap depends on the order: in r²SCAN+U and on the same k-points, another state, with opposed spins and no net moment, has a gap that is 0.07 eV wider."]}, "run_times": {"this_property": ["r²SCAN+U single point, 6 runs (24 atoms, spin-polarised): from 14 s (36 k-points) to 21 s (24 k-points) on 4 vCPUs (AMD EPYC), summing to 1.7 min.", "UppASD, classical Heisenberg Monte Carlo temperature scan with the model's ground state (1 spin and 10 couplings per cell, supercells of some thousands of spins): 33 s on 16 vCPUs (Intel Xeon).", "Together these used 16 vCPU-minutes."]}}